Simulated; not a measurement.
{"formula": "CoFeRh4S8", "space_group": "F-43m", "property": "band gap and magnetic moments under pressure", "method": {"name": "r²SCAN, from cells of slightly less and more volume with the shape and atoms relaxed, at 0 K", "program": "dft", "known_error": "In our tests of r²SCAN on nine mostly stiff crystals without moments, the gap's dE/d ln V was on average 1.0 eV from the measured one and its dE/dP 7 meV per GPa, though a soft crystal's error per GPa can be many times that, and those tests say nothing of a magnet's slopes."}, "notes": ["The remaining notes are on the crystal's structure and ground state.", "r²SCAN's large moments can open a gap in a chalcogenide or pnictide of Fe, Co or Ni that is really a metal, as FeSe is, though a real gap may also be over twice as wide.", "r²SCAN can choose the wrong magnetic order, or give one to a crystal that really has none."], "caution": "The crystal's structure or ground state is in some doubt; see the notes after the results.", "values": {"gap_slope_with_pressure_meV_per_GPa": -15.8, "gap_slope_with_log_volume_eV": 1.67, "least_direct_gap_slope_with_log_volume_eV": 1.6, "log_moment_slope_with_log_volume": 0.7, "hydrostatic_bulk_modulus_GPa": 106}, "structure": {"cell": {"a": 9.857}, "sites": [["Co", "4a", 0, 0, 0], ["Fe", "4c", 0.25, 0.25, 0.25], ["Rh", "16e", 0.625, 0.625, 0.625], ["S", "16e", 0.385, 0.385, 0.385], ["S", "16e", 0.8658, 0.8658, 0.8658]], "relaxed_in": "r²SCAN", "starting_structure": "a calculated one from the Alexandria database"}, "ground_state": {"method": "r²SCAN", "program": "dft", "energy_above_hull_meV_per_atom": 0, "band_gap_eV": 0.21, "magnetic_order": "ferrimagnetic"}, "notes_on_the_results": {"notes": ["With 1% less and more volume (steps of 0.01 in ln V), and the shape and atoms relaxed, in the same magnetic order, the pressure changes by +1.08 and −1.03 GPa, which is a bulk modulus of 106 GPa.", "The r²SCAN gap changes by −18 meV when squeezed and by +15 meV when stretched, so dE/d ln V is 1.67 eV and dE/dP is −15.8 meV per GPa.", "The least direct gap changes by −16 meV when squeezed and by +16 meV when stretched, so its dE/d ln V is 1.60 eV and its dE/dP is −15.1 meV per GPa.", "The integral of the spin density's size, which is 0.44 μB per atom, changes by −0.72% when squeezed and by +0.68% when stretched, so d ln m/d ln V is 0.70. The net moment doesn't change.", "The remaining notes are on the crystal's structure and ground state.", "A distortion to a lower symmetry strains the crystal by up to 0.2% and shifts atoms by up to 0.01 Å, which is averaged out in the structure that is given."]}, "run_times": {"this_property": ["r²SCAN relaxation in a fixed cell, 7 runs (14 atoms, 192 k-points, spin-polarised): from 16 s (1 step) to 1.9 min (4 steps) on 16 vCPUs (AMD EPYC), summing to 3.9 min.", "r²SCAN single point with band energies, 3 runs (14 atoms, 192 k-points, bands at 61 k-points, spin-polarised): 22 to 25 s each on 16 vCPUs (AMD EPYC), summing to 69 s.", "Together these used 81 vCPU-minutes."]}}